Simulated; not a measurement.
{"formula": "Na4AlCr3O8", "space_group": "R-3m", "property": "electric field gradients and quadrupole couplings", "method": {"name": "r²SCAN+U (U = 1 eV on Cr)", "program": "dft", "known_error": "In our tests on 74 crystals, none a known magnet or with a U, 83 quadrupole couplings lay typically 10% from the measured ones, but small ones can be far off, and in four salts with nearly degenerate d orbitals Fe's Mössbauer splittings were mostly 1.6 to 3 times too large."}, "notes": ["The gradients are for atoms at rest. Vzz is the tensor's principal value of largest size. A coupling is the size of eQVzz/h, for the isotope's tabulated quadrupole moment Q (Stone, IAEA, INDC(NDS)-0833, 2021). A site's number counts its element's sites in the structure's order.", "The remaining notes are on the crystal's structure and ground state.", "In our tests on oxides, the gap in r²SCAN with a U missed measured ones by 0.5 eV on average, and was about as often too wide as too narrow.", "r²SCAN+U can choose the wrong magnetic order, or give one to a crystal that really has none."], "caution": "The crystal's structure or ground state is in some doubt; see the notes after the results.", "structure": {"cell": {"a": 5.905, "c": 15.869}, "sites": [["Na", "3a", 0, 0, 0], ["Na", "9e", 0.5, 0, 0], ["Al", "3b", 0, 0, 0.5], ["Cr", "9d", 0.5, 0, 0.5], ["O", "6c", 0, 0, 0.2333], ["O", "18h", 0.1615, 0.8385, 0.565]], "relaxed_in": "r²SCAN+U (U = 1 eV on Cr)", "starting_structure": "a calculated one from the Alexandria database"}, "values": {"sites": {"Na1": {"Vzz_1e21_V_per_m2": -1.22, "asymmetry": 0.02, "isotope": "23Na", "quadrupole_coupling_size_MHz": 3.06, "highest_NQR_line_MHz": 1.53}, "Na2": {"Vzz_1e21_V_per_m2": -1.46, "asymmetry": 0.11, "isotope": "23Na", "quadrupole_coupling_size_MHz": 3.67, "highest_NQR_line_MHz": 1.84}, "Al": {"Vzz_1e21_V_per_m2": 0.68, "asymmetry": 0.01, "Vzz_axis": "along c", "isotope": "27Al", "quadrupole_coupling_size_MHz": 2.41, "highest_NQR_line_MHz": 0.722}, "Cr": {"Vzz_1e21_V_per_m2": 1.15, "asymmetry": 0.28, "isotope": "53Cr", "quadrupole_coupling_size_MHz": 4.19, "highest_NQR_line_MHz": 2.12}, "O1": {"Vzz_1e21_V_per_m2": -1.26, "asymmetry": 0.1, "isotope": "17O", "quadrupole_coupling_size_MHz": 0.782, "highest_NQR_line_MHz": 0.234}, "O2": {"Vzz_1e21_V_per_m2": -2.09, "asymmetry": 0.13, "isotope": "17O", "quadrupole_coupling_size_MHz": 1.29, "highest_NQR_line_MHz": 0.386}}}, "ground_state": {"method": "r²SCAN+U", "program": "dft", "energy_above_hull_meV_per_atom": 10, "magnetic_order": "antiferromagnetic", "kind_of_order_is_decided_in_this_method": false}, "notes_on_the_results": {"notes": ["By Löwdin's projections, Al's p orbital along the axis of Vzz holds 0.45 electrons, and the two across it 0.46 each on average. These counts move charge from anions to cations, so they compare only between sites with like neighbours, and to about 0.03 electron. In our tests an imbalance of under 0.2 electron followed the gradient poorly.", "The gradients are those of the magnetic state, whose order, uneven filling of the orbitals or slight distortion can give a site a gradient or an asymmetry that the structure's symmetry forbids. Where it makes a site's atoms differ, the largest is given. Vzz runs from +1.08 to +1.15 at Cr and from −2.09 to −2.02 at O2. An NQR line leaves out the hyperfine field of that order, which would split it.", "The remaining notes are on the crystal's structure and ground state.", "The magnetic order is undecided, since the lowest states are too close to rank with confidence.", "In its magnetic order, a distortion shifts atoms by up to 0.01 Å, which is averaged out in the structure that is given."]}, "run_times": {"this_property": ["r²SCAN+U single point with electric field gradients (32 atoms, 160 k-points, spin-polarised): 56 s on 16 vCPUs (AMD EPYC).", "r²SCAN+U single point (32 atoms, 160 k-points, spin-polarised): 2.5 min on 16 vCPUs (Intel Xeon).", "Together these used 54 vCPU-minutes."]}}